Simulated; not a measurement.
{"material": "amorphous Al₀.₈Sc₀.₂O₁.₀₉N₀.₂₇ on GaN", "family": "amorphous insulators on GaN and silicon carbide", "design": {"channel": "GaN", "host": "Al", "guest": "Sc", "share": 0.2, "nitrogen": 0.2}, "what": "one periodic stack of amorphous Al₀.₈Sc₀.₂O₁.₀₉N₀.₂₇ and GaN(0001), with two interfaces", "formula": "Al44Ga120Sc11H18N137O66", "method": "Quenched from the melt with the learned potential PET-MAD, and partly relaxed in r²SCAN with the channel's inner planes held. The barriers use this stack's line-up, HSE06 edges for the channel, and dielectric-dependent PBE0 edges for the vibrating glass. The channel is two mirrored halves, whose backs are capped with hydrogen and face each other across a gap.", "check_against_measurements": {"summary": "Barriers for holes were compared with 18 photoemission values from three groups, mostly of simple oxides on GaN. A change of insulator within one group's values was 0.63 eV off, against 1.03 eV for predicting no change, but among the metal oxides alone it was hardly better than predicting no change. Barriers for electrons failed the same check (1.6 eV off, no better than no change), and oxynitrides, the interface's own dipole and the other properties are unchecked.", "properties": {"barrier for holes": {"bar": "missed, with an error in a change of 0.63 eV, where 0.5 was allowed and predicting no change gives 1.03", "least_change_taken_as_resolved": "0.65 eV"}}, "failed": {"barrier for electrons": "an error in a change of 1.63 eV, against a bar of 0.50 and 1.60 for predicting no change"}}, "known_limit": "Against 12 measured cases on GaN and SiC, ten of this method's conduction edges were within about 0.8 eV, as often high as low. MgO's was about 3 eV too low, and that of an oxide of Al and Ti 1.5 eV too high. So a change in the barrier for electrons between insulators was no better than predicting none.", "caveats": ["By our own rule, a cell is partly crystallised if its cations' strongest Bragg peak is over half a perfect crystal's. Glassy ones have 0.15 to 0.4 of it, and some lie between.", "The hybrid's gaps of these glasses can miss those of real films by about 2 eV either way. Silica's is 9.9 eV against a measured 8.9 (Afanas'ev and Stesmans, 2000), and MgO's barriers on GaN are 2.3 eV for holes and 0.1 for electrons, against a measured 1.2 and 2.8 (Supardan and colleagues, 2019)."], "against_photoemission": "This very pair wasn't compared. In the check's Al₂O₃ on GaN, the insulator's conduction edge over the channel's valence edge is 0.13 eV above the median of 3 series of measurements (whose values span 0.8 eV), and the barrier for holes is within 0.1 eV of the median of 2 series of measurements (whose values span 0.8 eV). Nitrogen moves the valence edge, and this design may miss by another amount.", "quench_ps": 13.8, "partly_crystallised": false, "strongest_bragg_peak_of_the_cations": 0.205, "barriers_ev": {"electrons": 2.083, "holes": 0.429}, "r2scan_gap_at_one_k_point_ev": 1.534, "largest_force_left_ev_angstrom": 0.042, "structure_from_learned_potential": {"lattice_angstrom": [[9.567, 5.524, 0.0], [-9.567, 5.524, 0.0], [0.0, 0.0, 46.162]], "sites_fractional": [["Ga", 0.9944, 0.4914, 0.6111], ["Ga", 0.1607, 0.8282, 0.6072], ["Ga", 0.0053, 0.0036, 0.6073], ["Ga", 0.1737, 0.335, 0.6084], ["Ga", 0.3261, 0.6645, 0.6054], ["Ga", 0.3363, 0.1605, 0.603], ["Ga", 0.5002, 0.5012, 0.6059], ["Ga", 0.6615, 0.828, 0.6065], ["Ga", 0.5034, 0.9997, 0.6064], ["Ga", 0.6652, 0.3317, 0.6113], ["Ga", 0.8334, 0.6711, 0.6075], ["Ga", 0.8394, 0.1688, 0.6086], ["N", 0.1565, 0.6591, 0.5938], ["N", 0.3324, 0.9895, 0.5929], ["N", 0.1699, 0.167, 0.5926], ["N", 0.3339, 0.5023, 0.5931], ["N", 0.4966, 0.8308, 0.5928], ["N", 0.5029, 0.3333, 0.5937], ["N", 0.6676, 0.6664, 0.5925], ["N", 0.8331, 0.9981, 0.5955], ["N", 0.6706, 0.1684, 0.5946], ["N", 0.8317, 0.4997, 0.5963], ["N", 0.9996, 0.8355, 0.5931], ["N", 0.0036, 0.3332, 0.5942], ["Ga", 0.1643, 0.665, 0.5516], ["Ga", 0.333, 0.9974, 0.5507], ["Ga", 0.1664, 0.167, 0.5509], ["Ga", 0.333, 0.4999, 0.5511], ["Ga", 0.4995, 0.833, 0.5509], ["Ga", 0.5019, 0.3342, 0.5514], ["Ga", 0.6672, 0.6667, 0.5509], ["Ga", 0.8335, 0.0002, 0.552], ["Ga", 0.6678, 0.1678, 0.552], ["Ga", 0.8333, 0.4996, 0.5529], ["Ga", 0.9998, 0.8336, 0.5512], ["Ga", 0.0008, 0.3341, 0.5521], ["N", 0.0, 0.5, 0.5377], ["N", 0.1667, 0.8333, 0.5377], ["N", 0.0, 0.0, 0.5377], ["N", 0.1667, 0.3333, 0.5377], ["N", 0.3333, 0.6667, 0.5377], ["N", 0.3333, 0.1667, 0.5377], ["N", 0.5, 0.5, 0.5377], ["N", 0.6667, 0.8333, 0.5377], ["N", 0.5, 0.0, 0.5377], ["N", 0.6667, 0.3333, 0.5377], ["N", 0.8333, 0.6667, 0.5377], ["N", 0.8333, 0.1667, 0.5377], ["Ga", 0.0, 0.5, 0.4953], ["Ga", 0.1667, 0.8333, 0.4953], ["Ga", 0.0, 0.0, 0.4953], ["Ga", 0.1667, 0.3333, 0.4953], ["Ga", 0.3333, 0.6667, 0.4953], ["Ga", 0.3333, 0.1667, 0.4953], ["Ga", 0.5, 0.5, 0.4953], ["Ga", 0.6667, 0.8333, 0.4953], ["Ga", 0.5, 0.0, 0.4953], ["Ga", 0.6667, 0.3333, 0.4953], ["Ga", 0.8333, 0.6667, 0.4953], ["Ga", 0.8333, 0.1667, 0.4953], ["N", 0.1667, 0.6667, 0.4814], ["N", 0.3333, 1.0, 0.4814], ["N", 0.1667, 0.1667, 0.4814], ["N", 0.3333, 0.5, 0.4814], ["N", 0.5, 0.8333, 0.4814], ["N", 0.5, 0.3333, 0.4814], ["N", 0.6667, 0.6667, 0.4814], ["N", 0.8333, 1.0, 0.4814], ["N", 0.6667, 0.1667, 0.4814], ["N", 0.8333, 0.5, 0.4814], ["N", 0.0, 0.8333, 0.4814], ["N", 1.0, 0.3333, 0.4814], ["Ga", 0.1667, 0.6667, 0.439], ["Ga", 0.3333, 1.0, 0.439], ["Ga", 0.1667, 0.1667, 0.439], ["Ga", 0.3333, 0.5, 0.439], ["Ga", 0.5, 0.8333, 0.439], ["Ga", 0.5, 0.3333, 0.439], ["Ga", 0.6667, 0.6667, 0.439], ["Ga", 0.8333, 1.0, 0.439], ["Ga", 0.6667, 0.1667, 0.439], ["Ga", 0.8333, 0.5, 0.439], ["Ga", 0.0, 0.8333, 0.439], ["Ga", 1.0, 0.3333, 0.439], ["N", 0.0, 0.5, 0.4252], ["N", 0.1667, 0.8333, 0.4252], ["N", 0.0, 0.0, 0.4252], ["N", 0.1667, 0.3333, 0.4252], ["N", 0.3333, 0.6667, 0.4252], ["N", 0.3333, 0.1667, 0.4252], ["N", 0.5, 0.5, 0.4252], ["N", 0.6667, 0.8333, 0.4252], ["N", 0.5, 0.0, 0.4252], ["N", 0.6667, 0.3333, 0.4252], ["N", 0.8333, 0.6667, 0.4252], ["N", 0.8333, 0.1667, 0.4252], ["Ga", 0.0, 0.5, 0.3828], ["Ga", 0.1667, 0.8333, 0.3828], ["Ga", 0.0, 0.0, 0.3828], ["Ga", 0.1667, 0.3333, 0.3828], ["Ga", 0.3333, 0.6667, 0.3828], ["Ga", 0.3333, 0.1667, 0.3828], ["Ga", 0.5, 0.5, 0.3828], ["Ga", 0.6667, 0.8333, 0.3828], ["Ga", 0.5, 0.0, 0.3828], ["Ga", 0.6667, 0.3333, 0.3828], ["Ga", 0.8333, 0.6667, 0.3828], ["Ga", 0.8333, 0.1667, 0.3828], ["N", 0.1667, 0.6667, 0.3689], ["N", 0.3333, 1.0, 0.3689], ["N", 0.1667, 0.1667, 0.3689], ["N", 0.3333, 0.5, 0.3689], ["N", 0.5, 0.8333, 0.3689], ["N", 0.5, 0.3333, 0.3689], ["N", 0.6667, 0.6667, 0.3689], ["N", 0.8333, 1.0, 0.3689], ["N", 0.6667, 0.1667, 0.3689], ["N", 0.8333, 0.5, 0.3689], ["N", 0.0, 0.8333, 0.3689], ["N", 1.0, 0.3333, 0.3689], ["H", 0.3333, 1.0, 0.3468], ["H", 0.1667, 0.1667, 0.3468], ["H", 0.3333, 0.5, 0.3468], ["H", 0.5, 0.8333, 0.3468], ["H", 0.6667, 0.6667, 0.3468], ["H", 0.6667, 0.1667, 0.3468], ["H", 0.8333, 0.5, 0.3468], ["H", 0.0, 0.8333, 0.3468], ["H", 1.0, 0.3333, 0.3468], ["Ga", 0.0017, 0.5023, 0.0038], ["Ga", 0.1696, 0.8356, 0.0006], ["Ga", 0.9991, 0.0072, 0.9953], ["Ga", 0.1682, 0.3369, 0.9981], ["Ga", 0.3372, 0.6675, 0.0023], ["Ga", 0.334, 0.1702, 0.9994], ["Ga", 0.5058, 0.5007, 0.9999], ["Ga", 0.6627, 0.8302, 0.9982], ["Ga", 0.5047, 0.0006, 0.002], ["Ga", 0.6686, 0.3327, 0.0035], ["Ga", 0.8339, 0.6706, 1.0], ["Ga", 0.8353, 0.1677, 0.0014], ["N", 0.169, 0.6696, 0.0153], ["N", 0.3348, 0.0043, 0.0133], ["N", 0.1694, 0.1716, 0.0127], ["N", 0.337, 0.4983, 0.013], ["N", 0.4998, 0.8328, 0.0154], ["N", 0.5005, 0.3315, 0.014], ["N", 0.6689, 0.6667, 0.0143], ["N", 0.8314, 0.9981, 0.013], ["N", 0.6706, 0.1694, 0.0157], ["N", 0.8333, 0.5031, 0.0145], ["N", 0.0018, 0.8386, 0.0115], ["N", 0.0043, 0.336, 0.0142], ["Ga", 0.1677, 0.6679, 0.0571], ["Ga", 0.3337, 0.001, 0.0562], ["Ga", 0.1666, 0.167, 0.0553], ["Ga", 0.3335, 0.4989, 0.056], ["Ga", 0.5008, 0.8332, 0.0569], ["Ga", 0.4991, 0.3328, 0.0566], ["Ga", 0.6669, 0.6671, 0.0562], ["Ga", 0.8331, 0.9987, 0.0554], ["Ga", 0.6675, 0.1666, 0.0574], ["Ga", 0.8331, 0.5011, 0.057], ["Ga", 0.0001, 0.835, 0.0552], ["Ga", 0.0011, 0.333, 0.0566], ["N", 0.0, 0.5, 0.0701], ["N", 0.1667, 0.8333, 0.0701], ["N", 0.0, 0.0, 0.0701], ["N", 0.1667, 0.3333, 0.0701], ["N", 0.3333, 0.6667, 0.0701], ["N", 0.3333, 0.1667, 0.0701], ["N", 0.5, 0.5, 0.0701], ["N", 0.6667, 0.8333, 0.0701], ["N", 0.5, 0.0, 0.0701], ["N", 0.6667, 0.3333, 0.0701], ["N", 0.8333, 0.6667, 0.0701], ["N", 0.8333, 0.1667, 0.0701], ["Ga", 0.0, 0.5, 0.1125], ["Ga", 0.1667, 0.8333, 0.1125], ["Ga", 0.0, 0.0, 0.1125], ["Ga", 0.1667, 0.3333, 0.1125], ["Ga", 0.3333, 0.6667, 0.1125], ["Ga", 0.3333, 0.1667, 0.1125], ["Ga", 0.5, 0.5, 0.1125], ["Ga", 0.6667, 0.8333, 0.1125], ["Ga", 0.5, 0.0, 0.1125], ["Ga", 0.6667, 0.3333, 0.1125], ["Ga", 0.8333, 0.6667, 0.1125], ["Ga", 0.8333, 0.1667, 0.1125], ["N", 0.1667, 0.6667, 0.1264], ["N", 0.3333, 1.0, 0.1264], ["N", 0.1667, 0.1667, 0.1264], ["N", 0.3333, 0.5, 0.1264], ["N", 0.5, 0.8333, 0.1264], ["N", 0.5, 0.3333, 0.1264], ["N", 0.6667, 0.6667, 0.1264], ["N", 0.8333, 1.0, 0.1264], ["N", 0.6667, 0.1667, 0.1264], ["N", 0.8333, 0.5, 0.1264], ["N", 0.0, 0.8333, 0.1264], ["N", 1.0, 0.3333, 0.1264], ["Ga", 0.1667, 0.6667, 0.1688], ["Ga", 0.3333, 1.0, 0.1688], ["Ga", 0.1667, 0.1667, 0.1688], ["Ga", 0.3333, 0.5, 0.1688], ["Ga", 0.5, 0.8333, 0.1688], ["Ga", 0.5, 0.3333, 0.1688], ["Ga", 0.6667, 0.6667, 0.1688], ["Ga", 0.8333, 1.0, 0.1688], ["Ga", 0.6667, 0.1667, 0.1688], ["Ga", 0.8333, 0.5, 0.1688], ["Ga", 0.0, 0.8333, 0.1688], ["Ga", 1.0, 0.3333, 0.1688], ["N", 0.0, 0.5, 0.1827], ["N", 0.1667, 0.8333, 0.1827], ["N", 0.0, 0.0, 0.1827], ["N", 0.1667, 0.3333, 0.1827], ["N", 0.3333, 0.6667, 0.1827], ["N", 0.3333, 0.1667, 0.1827], ["N", 0.5, 0.5, 0.1827], ["N", 0.6667, 0.8333, 0.1827], ["N", 0.5, 0.0, 0.1827], ["N", 0.6667, 0.3333, 0.1827], ["N", 0.8333, 0.6667, 0.1827], ["N", 0.8333, 0.1667, 0.1827], ["Ga", 0.0, 0.5, 0.2251], ["Ga", 0.1667, 0.8333, 0.2251], ["Ga", 0.0, 0.0, 0.2251], ["Ga", 0.1667, 0.3333, 0.2251], ["Ga", 0.3333, 0.6667, 0.2251], ["Ga", 0.3333, 0.1667, 0.2251], ["Ga", 0.5, 0.5, 0.2251], ["Ga", 0.6667, 0.8333, 0.2251], ["Ga", 0.5, 0.0, 0.2251], ["Ga", 0.6667, 0.3333, 0.2251], ["Ga", 0.8333, 0.6667, 0.2251], ["Ga", 0.8333, 0.1667, 0.2251], ["N", 0.1667, 0.6667, 0.2389], ["N", 0.3333, 1.0, 0.2389], ["N", 0.1667, 0.1667, 0.2389], ["N", 0.3333, 0.5, 0.2389], ["N", 0.5, 0.8333, 0.2389], ["N", 0.5, 0.3333, 0.2389], ["N", 0.6667, 0.6667, 0.2389], ["N", 0.8333, 1.0, 0.2389], ["N", 0.6667, 0.1667, 0.2389], ["N", 0.8333, 0.5, 0.2389], ["N", 0.0, 0.8333, 0.2389], ["N", 1.0, 0.3333, 0.2389], ["H", 0.3333, 1.0, 0.261], ["H", 0.1667, 0.1667, 0.261], ["H", 0.3333, 0.5, 0.261], ["H", 0.5, 0.8333, 0.261], ["H", 0.6667, 0.6667, 0.261], ["H", 0.6667, 0.1667, 0.261], ["H", 0.8333, 0.5, 0.261], ["H", 0.0, 0.8333, 0.261], ["H", 1.0, 0.3333, 0.261], ["Al", 0.8352, 0.5008, 0.9483], ["O", 0.2243, 0.0046, 0.9136], ["O", 0.4148, 0.5596, 0.9163], ["O", 0.4028, 0.8389, 0.9165], ["Sc", 0.3683, 0.5482, 0.8279], ["Al", 0.4764, 0.2133, 0.6678], ["O", 0.6885, 0.0204, 0.9206], ["O", 0.468, 0.4993, 0.859], ["Al", 0.402, 0.4561, 0.6752], ["O", 0.8089, 0.6417, 0.9577], ["Al", 0.4226, 0.003, 0.733], ["O", 0.5517, 0.1884, 0.9186], ["Al", 0.8494, 0.7929, 0.8745], ["O", 0.2006, 0.2047, 0.8477], ["O", 0.2091, 0.1382, 0.7882], ["O", 0.5327, 0.2461, 0.8083], ["O", 0.4063, 0.8914, 0.8125], ["O", 0.1624, 0.6806, 0.7001], ["O", 0.8687, 0.1898, 0.6492], ["N", 0.0203, 0.0576, 0.9566], ["Al", 0.8447, 0.1897, 0.7889], ["Al", 0.5267, 0.3309, 0.9411], ["Al", 0.7059, 0.3955, 0.8202], ["Al", 0.6816, 0.158, 0.944], ["Sc", 0.5604, 0.0773, 0.8231], ["O", 0.9384, 0.0092, 0.7418], ["O", 0.3333, 0.0995, 0.739], ["N", 0.1578, 0.5721, 0.9135], ["O", 0.7021, 0.5446, 0.8101], ["O", 0.6422, 0.8362, 0.7468], ["O", 0.5323, 0.4805, 0.9605], ["N", 0.5319, 0.0104, 0.9624], ["N", 0.8949, 0.1011, 0.8593], ["N", 0.6684, 0.1269, 0.8646], ["N", 0.6583, 0.3095, 0.6527], ["Al", 0.6469, 0.2447, 0.7285], ["N", 0.1321, 0.646, 0.8121], ["O", 0.6995, 0.7208, 0.9031], ["Al", 0.7473, 0.4882, 0.8855], ["O", 0.8504, 0.4587, 0.9121], ["Al", 0.6834, 0.5407, 0.7202], ["O", 0.9947, 0.5385, 0.9638], ["O", 0.5276, 0.9898, 0.6469], ["N", 0.6383, 0.3595, 0.8593], ["O", 0.1032, 0.8401, 0.7581], ["O", 0.3032, 0.3221, 0.7427], ["Al", 0.2098, 0.9687, 0.8764], ["O", 0.4768, 0.8083, 0.6966], ["N", 0.3611, 0.2741, 0.6846], ["Sc", 0.1549, 0.6861, 0.7693], ["O", 0.7549, 0.8162, 0.6916], ["Al", 0.9896, 0.4311, 0.8991], ["O", 0.3597, 0.8274, 0.7449], ["O", 0.8275, 0.5661, 0.6961], ["O", 0.8463, 0.2012, 0.9618], ["O", 0.7662, 0.8167, 0.844], ["O", 0.3703, 0.3773, 0.8086], ["Al", 0.9951, 0.2004, 0.9406], ["O", 0.0328, 0.9454, 0.873], ["O", 0.511, 0.1204, 0.6985], ["Sc", 0.9814, 0.7193, 0.7242], ["N", 0.1984, 0.5363, 0.7457], ["Al", 0.7794, 0.0918, 0.8893], ["O", 0.5799, 0.099, 0.7519], ["N", 0.6966, 0.0249, 0.8041], ["O", 0.3074, 0.6971, 0.6457], ["Sc", 0.5385, 0.8581, 0.7812], ["O", 0.6018, 0.4577, 0.9108], ["Al", 0.2671, 0.5098, 0.9359], ["Al", 0.5538, 0.8767, 0.9401], ["Al", 0.803, 0.8424, 0.7548], ["O", 0.9715, 0.144, 0.8035], ["Al", 0.2221, 0.4056, 0.7253], ["O", 0.054, 0.8867, 0.6995], ["N", 0.58, 0.3632, 0.7369], ["O", 0.0511, 0.0163, 0.6475], ["Al", 0.1585, 0.661, 0.9484], ["Sc", 0.9896, 0.4257, 0.7318], ["N", 0.1915, 0.3275, 0.6488], ["Al", 0.1426, 0.6606, 0.6628], ["Al", 0.0382, 0.4679, 0.8234], ["N", 0.6198, 0.7807, 0.9596], ["O", 0.9181, 0.2519, 0.9099], ["O", 0.1231, 0.1933, 0.9083], ["O", 0.1077, 0.788, 0.6467], ["Sc", 0.4255, 0.3041, 0.8443], ["O", 0.197, 0.8279, 0.9601], ["O", 0.8174, 0.8508, 0.7926], ["Sc", 0.4144, 0.2815, 0.7779], ["Al", 0.6691, 0.6834, 0.6658], ["Al", 0.6608, 0.6579, 0.9432], ["O", 0.7923, 0.6894, 0.7417], ["O", 0.8833, 0.2361, 0.7528], ["Al", 0.308, 0.6767, 0.7174], ["Al", 0.2101, 0.175, 0.6589], ["Al", 0.6519, 0.867, 0.7093], ["O", 0.965, 0.5641, 0.7516], ["O", 0.3347, 0.1305, 0.6423], ["Al", 0.8206, 0.4354, 0.6733], ["O", 0.1577, 0.4045, 0.8185], ["Al", 0.172, 0.1051, 0.9344], ["Al", 0.2888, 0.7183, 0.8899], ["O", 0.3521, 0.1864, 0.9553], ["O", 0.8653, 0.6484, 0.8727], ["Al", 0.0364, 0.3231, 0.666], ["O", 0.6092, 0.792, 0.6453], ["Sc", 0.1305, 0.0231, 0.7523], ["N", 0.9971, 0.4794, 0.6543], ["N", 0.0497, 0.29, 0.7055], ["Al", 0.5599, 0.1923, 0.8796], ["O", 0.572, 0.5544, 0.6949], ["O", 0.2285, 0.822, 0.8688], ["O", 0.5327, 0.6927, 0.8045], ["O", 0.294, 0.6377, 0.9631], ["O", 0.1545, 0.3549, 0.9562], ["Al", 0.2693, 0.7664, 0.8345], ["Al", 0.4747, 0.8179, 0.6586], ["Al", 0.0632, 0.1259, 0.8727], ["O", 0.3835, 0.1094, 0.8646], ["Al", 0.6982, 0.698, 0.8128], ["Al", 0.5359, 0.5652, 0.8928], ["O", 0.7466, 0.0505, 0.705], ["Al", 0.8313, 0.9826, 0.8218], ["Sc", 0.3667, 0.9856, 0.9378], ["N", 0.8441, 0.331, 0.8128], ["O", 0.7916, 0.3138, 0.7032], ["Sc", 0.6927, 0.1351, 0.6723], ["Al", 0.9956, 0.8499, 0.6642], ["Al", 0.9088, 0.1369, 0.7244], ["Al", 0.1603, 0.2424, 0.8115], ["O", 0.6841, 0.3373, 0.9605], ["O", 0.5173, 0.5271, 0.6449], ["O", 0.8305, 0.7202, 0.6466], ["O", 0.9772, 0.4117, 0.8614], ["O", 0.3381, 0.6768, 0.8567], ["Al", 0.4018, 0.2692, 0.7214], ["O", 0.3228, 0.5297, 0.6975], ["Al", 0.8452, 0.2407, 0.8473]]}, "structure_after_r2scan": {"lattice_angstrom": [[9.567, 5.524, 0.0], [-9.567, 5.524, 0.0], [0.0, 0.0, 46.162]], "sites_fractional": [["Ga", 0.9953, 0.4927, 0.6114], ["Ga", 0.1609, 0.8292, 0.6076], ["Ga", 0.0058, 0.0046, 0.6076], ["Ga", 0.1738, 0.3357, 0.6086], ["Ga", 0.327, 0.6662, 0.6056], ["Ga", 0.3364, 0.1613, 0.6035], ["Ga", 0.5007, 0.5021, 0.6063], ["Ga", 0.6619, 0.8288, 0.6065], ["Ga", 0.5042, 0.0008, 0.6068], ["Ga", 0.6653, 0.3322, 0.6117], ["Ga", 0.8339, 0.6726, 0.6076], ["Ga", 0.8399, 0.17, 0.6091], ["N", 0.1574, 0.6608, 0.5939], ["N", 0.333, 0.9905, 0.5931], ["N", 0.1703, 0.1676, 0.5927], ["N", 0.3346, 0.5038, 0.5932], ["N", 0.4973, 0.8321, 0.5928], ["N", 0.5029, 0.3339, 0.5938], ["N", 0.668, 0.6673, 0.5925], ["N", 0.8337, 0.9992, 0.5956], ["N", 0.6713, 0.1692, 0.5948], ["N", 0.8322, 0.5008, 0.5965], ["N", 0.0005, 0.8367, 0.5932], ["N", 0.0038, 0.3344, 0.5943], ["Ga", 0.1642, 0.6651, 0.5518], ["Ga", 0.3331, 0.9975, 0.551], ["Ga", 0.1665, 0.1672, 0.5511], ["Ga", 0.3331, 0.5001, 0.5513], ["Ga", 0.4995, 0.8332, 0.551], ["Ga", 0.502, 0.3343, 0.5516], ["Ga", 0.6672, 0.6668, 0.551], ["Ga", 0.8336, 0.0004, 0.5523], ["Ga", 0.6679, 0.1679, 0.5523], ["Ga", 0.8333, 0.4997, 0.5531], ["Ga", 1.0, 0.8339, 0.5514], ["Ga", 0.0008, 0.3342, 0.5523], ["N", 0.0, 0.5, 0.5377], ["N", 0.1667, 0.8333, 0.5377], ["N", 0.0, 0.0, 0.5377], ["N", 0.1667, 0.3333, 0.5377], ["N", 0.3333, 0.6667, 0.5377], ["N", 0.3333, 0.1667, 0.5377], ["N", 0.5, 0.5, 0.5377], ["N", 0.6667, 0.8333, 0.5377], ["N", 0.5, 0.0, 0.5377], ["N", 0.6667, 0.3333, 0.5377], ["N", 0.8333, 0.6667, 0.5377], ["N", 0.8333, 0.1667, 0.5377], ["Ga", 0.0, 0.5, 0.4953], ["Ga", 0.1667, 0.8333, 0.4953], ["Ga", 0.0, 0.0, 0.4953], ["Ga", 0.1667, 0.3333, 0.4953], ["Ga", 0.3333, 0.6667, 0.4953], ["Ga", 0.3333, 0.1667, 0.4953], ["Ga", 0.5, 0.5, 0.4953], ["Ga", 0.6667, 0.8333, 0.4953], ["Ga", 0.5, 0.0, 0.4953], ["Ga", 0.6667, 0.3333, 0.4953], ["Ga", 0.8333, 0.6667, 0.4953], ["Ga", 0.8333, 0.1667, 0.4953], ["N", 0.1667, 0.6667, 0.4814], ["N", 0.3333, 1.0, 0.4814], ["N", 0.1667, 0.1667, 0.4814], ["N", 0.3333, 0.5, 0.4814], ["N", 0.5, 0.8333, 0.4814], ["N", 0.5, 0.3333, 0.4814], ["N", 0.6667, 0.6667, 0.4814], ["N", 0.8333, 1.0, 0.4814], ["N", 0.6667, 0.1667, 0.4814], ["N", 0.8333, 0.5, 0.4814], ["N", 0.0, 0.8333, 0.4814], ["N", 1.0, 0.3333, 0.4814], ["Ga", 0.1667, 0.6667, 0.439], ["Ga", 0.3333, 1.0, 0.439], ["Ga", 0.1667, 0.1667, 0.439], ["Ga", 0.3333, 0.5, 0.439], ["Ga", 0.5, 0.8333, 0.439], ["Ga", 0.5, 0.3333, 0.439], ["Ga", 0.6667, 0.6667, 0.439], ["Ga", 0.8333, 1.0, 0.439], ["Ga", 0.6667, 0.1667, 0.439], ["Ga", 0.8333, 0.5, 0.439], ["Ga", 0.0, 0.8333, 0.439], ["Ga", 1.0, 0.3333, 0.439], ["N", 0.0, 0.5, 0.4252], ["N", 0.1667, 0.8333, 0.4252], ["N", 0.0, 0.0, 0.4252], ["N", 0.1667, 0.3333, 0.4252], ["N", 0.3333, 0.6667, 0.4252], ["N", 0.3333, 0.1667, 0.4252], ["N", 0.5, 0.5, 0.4252], ["N", 0.6667, 0.8333, 0.4252], ["N", 0.5, 0.0, 0.4252], ["N", 0.6667, 0.3333, 0.4252], ["N", 0.8333, 0.6667, 0.4252], ["N", 0.8333, 0.1667, 0.4252], ["Ga", 0.0, 0.5, 0.3828], ["Ga", 0.1667, 0.8333, 0.3828], ["Ga", 0.0, 0.0, 0.3828], ["Ga", 0.1667, 0.3333, 0.3828], ["Ga", 0.3333, 0.6667, 0.3828], ["Ga", 0.3333, 0.1667, 0.3828], ["Ga", 0.5, 0.5, 0.3828], ["Ga", 0.6667, 0.8333, 0.3828], ["Ga", 0.5, 0.0, 0.3828], ["Ga", 0.6667, 0.3333, 0.3828], ["Ga", 0.8333, 0.6667, 0.3828], ["Ga", 0.8333, 0.1667, 0.3828], ["N", 0.1667, 0.6667, 0.3689], ["N", 0.3333, 1.0, 0.3689], ["N", 0.1667, 0.1667, 0.3689], ["N", 0.3333, 0.5, 0.3689], ["N", 0.5, 0.8333, 0.3689], ["N", 0.5, 0.3333, 0.3689], ["N", 0.6667, 0.6667, 0.3689], ["N", 0.8333, 1.0, 0.3689], ["N", 0.6667, 0.1667, 0.3689], ["N", 0.8333, 0.5, 0.3689], ["N", 0.0, 0.8333, 0.3689], ["N", 1.0, 0.3333, 0.3689], ["H", 0.3333, 1.0, 0.3468], ["H", 0.1667, 0.1667, 0.3468], ["H", 0.3333, 0.5, 0.3468], ["H", 0.5, 0.8333, 0.3468], ["H", 0.6667, 0.6667, 0.3468], ["H", 0.6667, 0.1667, 0.3468], ["H", 0.8333, 0.5, 0.3468], ["H", 0.0, 0.8333, 0.3468], ["H", 1.0, 0.3333, 0.3468], ["Ga", 0.9997, 0.5015, 0.0036], ["Ga", 0.1679, 0.8342, 0.0005], ["Ga", 0.9968, 0.0057, 0.9955], ["Ga", 0.1656, 0.3351, 0.9978], ["Ga", 0.3348, 0.6657, 0.002], ["Ga", 0.332, 0.1691, 0.9993], ["Ga", 0.5034, 0.4992, 0.9999], ["Ga", 0.66, 0.8279, 0.998], ["Ga", 0.5028, 0.999, 0.0017], ["Ga", 0.6664, 0.3313, 0.0033], ["Ga", 0.8312, 0.6688, 0.9997], ["Ga", 0.8327, 0.1661, 0.0013], ["N", 0.1672, 0.6684, 0.0153], ["N", 0.333, 0.0032, 0.0133], ["N", 0.1679, 0.1708, 0.0128], ["N", 0.3346, 0.4968, 0.013], ["N", 0.4974, 0.8309, 0.0154], ["N", 0.4987, 0.3301, 0.0141], ["N", 0.667, 0.6651, 0.0144], ["N", 0.8292, 0.9968, 0.0131], ["N", 0.6686, 0.1682, 0.0156], ["N", 0.8314, 0.5019, 0.0146], ["N", 0.9997, 0.8366, 0.0115], ["N", 0.0022, 0.335, 0.0141], ["Ga", 0.1675, 0.6678, 0.057], ["Ga", 0.3334, 0.001, 0.056], ["Ga", 0.1665, 0.1672, 0.0553], ["Ga", 0.3332, 0.4987, 0.0558], ["Ga", 0.5005, 0.833, 0.0567], ["Ga", 0.4989, 0.3326, 0.0565], ["Ga", 0.6668, 0.667, 0.0561], ["Ga", 0.8327, 0.9986, 0.0553], ["Ga", 0.6672, 0.1665, 0.0572], ["Ga", 0.8329, 0.5011, 0.0569], ["Ga", 0.9997, 0.8346, 0.0551], ["Ga", 0.0009, 0.3329, 0.0564], ["N", 0.0, 0.5, 0.0701], ["N", 0.1667, 0.8333, 0.0701], ["N", 0.0, 0.0, 0.0701], ["N", 0.1667, 0.3333, 0.0701], ["N", 0.3333, 0.6667, 0.0701], ["N", 0.3333, 0.1667, 0.0701], ["N", 0.5, 0.5, 0.0701], ["N", 0.6667, 0.8333, 0.0701], ["N", 0.5, 0.0, 0.0701], ["N", 0.6667, 0.3333, 0.0701], ["N", 0.8333, 0.6667, 0.0701], ["N", 0.8333, 0.1667, 0.0701], ["Ga", 0.0, 0.5, 0.1125], ["Ga", 0.1667, 0.8333, 0.1125], ["Ga", 0.0, 0.0, 0.1125], ["Ga", 0.1667, 0.3333, 0.1125], ["Ga", 0.3333, 0.6667, 0.1125], ["Ga", 0.3333, 0.1667, 0.1125], ["Ga", 0.5, 0.5, 0.1125], ["Ga", 0.6667, 0.8333, 0.1125], ["Ga", 0.5, 0.0, 0.1125], ["Ga", 0.6667, 0.3333, 0.1125], ["Ga", 0.8333, 0.6667, 0.1125], ["Ga", 0.8333, 0.1667, 0.1125], ["N", 0.1667, 0.6667, 0.1264], ["N", 0.3333, 1.0, 0.1264], ["N", 0.1667, 0.1667, 0.1264], ["N", 0.3333, 0.5, 0.1264], ["N", 0.5, 0.8333, 0.1264], ["N", 0.5, 0.3333, 0.1264], ["N", 0.6667, 0.6667, 0.1264], ["N", 0.8333, 1.0, 0.1264], ["N", 0.6667, 0.1667, 0.1264], ["N", 0.8333, 0.5, 0.1264], ["N", 0.0, 0.8333, 0.1264], ["N", 1.0, 0.3333, 0.1264], ["Ga", 0.1667, 0.6667, 0.1688], ["Ga", 0.3333, 1.0, 0.1688], ["Ga", 0.1667, 0.1667, 0.1688], ["Ga", 0.3333, 0.5, 0.1688], ["Ga", 0.5, 0.8333, 0.1688], ["Ga", 0.5, 0.3333, 0.1688], ["Ga", 0.6667, 0.6667, 0.1688], ["Ga", 0.8333, 1.0, 0.1688], ["Ga", 0.6667, 0.1667, 0.1688], ["Ga", 0.8333, 0.5, 0.1688], ["Ga", 0.0, 0.8333, 0.1688], ["Ga", 1.0, 0.3333, 0.1688], ["N", 0.0, 0.5, 0.1827], ["N", 0.1667, 0.8333, 0.1827], ["N", 0.0, 0.0, 0.1827], ["N", 0.1667, 0.3333, 0.1827], ["N", 0.3333, 0.6667, 0.1827], ["N", 0.3333, 0.1667, 0.1827], ["N", 0.5, 0.5, 0.1827], ["N", 0.6667, 0.8333, 0.1827], ["N", 0.5, 0.0, 0.1827], ["N", 0.6667, 0.3333, 0.1827], ["N", 0.8333, 0.6667, 0.1827], ["N", 0.8333, 0.1667, 0.1827], ["Ga", 0.0, 0.5, 0.2251], ["Ga", 0.1667, 0.8333, 0.2251], ["Ga", 0.0, 0.0, 0.2251], ["Ga", 0.1667, 0.3333, 0.2251], ["Ga", 0.3333, 0.6667, 0.2251], ["Ga", 0.3333, 0.1667, 0.2251], ["Ga", 0.5, 0.5, 0.2251], ["Ga", 0.6667, 0.8333, 0.2251], ["Ga", 0.5, 0.0, 0.2251], ["Ga", 0.6667, 0.3333, 0.2251], ["Ga", 0.8333, 0.6667, 0.2251], ["Ga", 0.8333, 0.1667, 0.2251], ["N", 0.1667, 0.6667, 0.2389], ["N", 0.3333, 1.0, 0.2389], ["N", 0.1667, 0.1667, 0.2389], ["N", 0.3333, 0.5, 0.2389], ["N", 0.5, 0.8333, 0.2389], ["N", 0.5, 0.3333, 0.2389], ["N", 0.6667, 0.6667, 0.2389], ["N", 0.8333, 1.0, 0.2389], ["N", 0.6667, 0.1667, 0.2389], ["N", 0.8333, 0.5, 0.2389], ["N", 0.0, 0.8333, 0.2389], ["N", 1.0, 0.3333, 0.2389], ["H", 0.3333, 1.0, 0.261], ["H", 0.1667, 0.1667, 0.261], ["H", 0.3333, 0.5, 0.261], ["H", 0.5, 0.8333, 0.261], ["H", 0.6667, 0.6667, 0.261], ["H", 0.6667, 0.1667, 0.261], ["H", 0.8333, 0.5, 0.261], ["H", 0.0, 0.8333, 0.261], ["H", 1.0, 0.3333, 0.261], ["Al", 0.8298, 0.4974, 0.9482], ["O", 0.2187, 0.0, 0.9138], ["O", 0.4088, 0.5549, 0.9168], ["O", 0.3954, 0.8323, 0.9166], ["Sc", 0.3582, 0.5398, 0.8275], ["Al", 0.4769, 0.2145, 0.6684], ["O", 0.682, 0.0113, 0.9204], ["O", 0.4566, 0.4901, 0.8594], ["Al", 0.4045, 0.4594, 0.6756], ["O", 0.8022, 0.6371, 0.9578], ["Al", 0.4265, 0.0079, 0.7341], ["O", 0.5493, 0.1838, 0.9188], ["Al", 0.8415, 0.7859, 0.8749], ["O", 0.192, 0.1934, 0.8476], ["O", 0.2031, 0.1349, 0.7873], ["O", 0.5256, 0.2409, 0.8086], ["O", 0.4008, 0.8855, 0.8122], ["O", 0.1684, 0.6887, 0.7001], ["O", 0.8687, 0.1919, 0.6495], ["N", 0.0175, 0.0559, 0.957], ["Al", 0.8389, 0.1817, 0.7891], ["Al", 0.5229, 0.3265, 0.9413], ["Al", 0.6994, 0.3888, 0.8206], ["Al", 0.6789, 0.1508, 0.9432], ["Sc", 0.5574, 0.0724, 0.8222], ["O", 0.9373, 0.0082, 0.7423], ["O", 0.3376, 0.1052, 0.7396], ["N", 0.1507, 0.5668, 0.9135], ["O", 0.6956, 0.5376, 0.8105], ["O", 0.6425, 0.8336, 0.7469], ["O", 0.5264, 0.4751, 0.9608], ["N", 0.5287, 0.0058, 0.9622], ["N", 0.8868, 0.0917, 0.8594], ["N", 0.6604, 0.1175, 0.8643], ["N", 0.6591, 0.3108, 0.6531], ["Al", 0.6486, 0.2498, 0.7288], ["N", 0.1286, 0.6385, 0.8122], ["O", 0.6905, 0.713, 0.9032], ["Al", 0.7401, 0.4818, 0.8857], ["O", 0.8432, 0.4525, 0.9124], ["Al", 0.686, 0.5453, 0.7202], ["O", 0.99, 0.5379, 0.9639], ["O", 0.53, 0.9917, 0.6471], ["N", 0.6323, 0.353, 0.8596], ["O", 0.1083, 0.8423, 0.7574], ["O", 0.305, 0.326, 0.743], ["Al", 0.2029, 0.9632, 0.8766], ["O", 0.4801, 0.8096, 0.6967], ["N", 0.3624, 0.2769, 0.6851], ["Sc", 0.1559, 0.6871, 0.7697], ["O", 0.7602, 0.823, 0.6908], ["Al", 0.9813, 0.4243, 0.899], ["O", 0.3658, 0.8315, 0.7453], ["O", 0.8297, 0.5697, 0.6958], ["O", 0.8414, 0.1957, 0.9618], ["O", 0.7571, 0.8073, 0.8445], ["O", 0.3619, 0.3696, 0.8091], ["Al", 0.9905, 0.1961, 0.9402], ["O", 0.0247, 0.9375, 0.8739], ["O", 0.5131, 0.1228, 0.6991], ["Sc", 0.9856, 0.7212, 0.7238], ["N", 0.2008, 0.5402, 0.7458], ["Al", 0.77, 0.0813, 0.8889], ["O", 0.5832, 0.1071, 0.7527], ["N", 0.6905, 0.0156, 0.804], ["O", 0.3083, 0.7007, 0.6457], ["Sc", 0.5327, 0.8478, 0.7813], ["O", 0.5935, 0.4513, 0.911], ["Al", 0.2603, 0.5062, 0.9359], ["Al", 0.5471, 0.8692, 0.94], ["Al", 0.8034, 0.842, 0.7555], ["O", 0.9639, 0.1355, 0.8041], ["Al", 0.2236, 0.4085, 0.7255], ["O", 0.0576, 0.8925, 0.6997], ["N", 0.5831, 0.369, 0.7369], ["O", 0.0522, 0.0187, 0.6476], ["Al", 0.1533, 0.6588, 0.948], ["Sc", 0.9898, 0.4244, 0.7328], ["N", 0.1922, 0.3289, 0.6488], ["Al", 0.1442, 0.6638, 0.6631], ["Al", 0.031, 0.4608, 0.8234], ["N", 0.6131, 0.7741, 0.9599], ["O", 0.9089, 0.2449, 0.9101], ["O", 0.115, 0.1871, 0.9084], ["O", 0.1075, 0.7901, 0.647], ["Sc", 0.4187, 0.2974, 0.8445], ["O", 0.1944, 0.8262, 0.9601], ["O", 0.8122, 0.8441, 0.7933], ["Sc", 0.4092, 0.2769, 0.7781], ["Al", 0.6709, 0.6866, 0.6658], ["Al", 0.6521, 0.6506, 0.9428], ["O", 0.7973, 0.6931, 0.7415], ["O", 0.8855, 0.2347, 0.7535], ["Al", 0.3111, 0.6801, 0.7176], ["Al", 0.2116, 0.1775, 0.6594], ["Al", 0.6552, 0.8685, 0.7095], ["O", 0.9676, 0.5664, 0.7514], ["O", 0.3363, 0.1328, 0.6427], ["Al", 0.8221, 0.4373, 0.6736], ["O", 0.1484, 0.3948, 0.8189], ["Al", 0.1666, 0.1003, 0.9343], ["Al", 0.2819, 0.7127, 0.8898], ["O", 0.3487, 0.1817, 0.9556], ["O", 0.8597, 0.6428, 0.8738], ["Al", 0.038, 0.3249, 0.6664], ["O", 0.6078, 0.7913, 0.6451], ["Sc", 0.1308, 0.0229, 0.7508], ["N", 0.9988, 0.4817, 0.6546], ["N", 0.0512, 0.2905, 0.7058], ["Al", 0.5544, 0.1854, 0.8793], ["O", 0.5743, 0.5616, 0.6953], ["O", 0.2226, 0.817, 0.8688], ["O", 0.5262, 0.684, 0.8044], ["O", 0.2871, 0.6338, 0.9631], ["O", 0.1488, 0.3518, 0.9563], ["Al", 0.2647, 0.7612, 0.8346], ["Al", 0.4757, 0.8194, 0.6589], ["Al", 0.0551, 0.1177, 0.8727], ["O", 0.3765, 0.1044, 0.8656], ["Al", 0.692, 0.6909, 0.8131], ["Al", 0.5266, 0.5577, 0.8927], ["O", 0.7477, 0.0525, 0.7058], ["Al", 0.8244, 0.9746, 0.8224], ["Sc", 0.364, 0.9827, 0.9372], ["N", 0.8353, 0.3224, 0.8129], ["O", 0.7939, 0.3169, 0.7037], ["Sc", 0.6938, 0.1364, 0.6731], ["Al", 0.9949, 0.8527, 0.6647], ["Al", 0.9103, 0.1373, 0.7249], ["Al", 0.1524, 0.2337, 0.8115], ["O", 0.6795, 0.3355, 0.9609], ["O", 0.5195, 0.5279, 0.6452], ["O", 0.8316, 0.7233, 0.6464], ["O", 0.9695, 0.4039, 0.8615], ["O", 0.3325, 0.6712, 0.8569], ["Al", 0.405, 0.2754, 0.7219], ["O", 0.3224, 0.5316, 0.6974], ["Al", 0.8385, 0.2326, 0.8474]]}, "definitions": "The barrier for holes is the channel's valence edge less the insulator's, and that for electrons is the insulator's conduction edge less the channel's. By our own rule, the glass's valence edge passes over one filled level for every 20 anions, which in oxides usually puts it 0.2 to 0.7 eV under the highest, and with nitrogen can put it further. Its conduction edge passes over up to as many empty levels that are spread over fewer than ten atoms.", "run_times": ["r²SCAN and HSE06 on the channel's crystal (4 atoms): 11 s on 16 vCPUs (Intel Xeon).", "melt, quench and vibrations of the glass with PET-MAD, 6 runs (130 atoms): 1,307 to 3,997 s each on 4 vCPUs (AMD EPYC, Intel Xeon).", "r²SCAN relaxation of the glass in the DFT code, 6 runs (130 atoms): 165 to 505 s each on 16 vCPUs (Intel Xeon).", "levels of the glass in the DFT code, once with HSE06 and twice with dielectric-dependent PBE0, 6 runs (130 atoms): 205 to 364 s each on 16 vCPUs (AMD EPYC, Intel Xeon).", "melt and quench of the insulator on the channel with PET-MAD, 10 runs (306 atoms): 1,041 to 4,025 s each on 16 vCPUs (AMD EPYC, Intel Xeon).", "r²SCAN relaxation of the stack in the DFT code, 10 runs (396 atoms): 287 to 646 s each on 16 vCPUs (AMD EPYC, Intel Xeon)."]}